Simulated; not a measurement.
{"property": "adsorption energy", "adsorbate": "tBuNH2", "adsorbate_name": "tert-butylamine", "adsorbate_formula": "C4H11N", "surface": "bare W(110)", "series": ["Adsorption of ammonia and the primary amines, RNH2, on bare W(110), changing the group R", "Adsorption of tBuNH2 on the close-packed faces of bare metals, changing the metal", "Adsorption of tBuNH2 on the metals, nitrides and oxides that meet in selective deposition, changing the surface"], "definition": "The energy of the slab with one adsorbate, less those of the relaxed clean slab and the free adsorbate, so that a negative one means binding. It has no zero-point, thermal or spin–orbit term.", "method": "Plane-wave PAW DFT in our DFT code, with a dipole correction and Gaussian smearing of 0.2 eV, extrapolated to none. r²SCAN+rVV10 relaxed the slabs at a cutoff of 570 eV with a Γ-centred 3×3 mesh. rev-vdW-DF2 and vdW-DF2 each relaxed the lowest structure and its references again, with no search of its own (so a looser form may be lower in it) and with the slab scaled to its own lattice, at 510 eV (570 for vdW-DF2). VASP 6.6.1 repeated the main single points at 600 eV, from two starts of the spins and with a free moment. Its slabs had real-space projectors, and each of their starts began with a rough run in RPBE. The free adsorbate is in a box, at Γ with 0.01 eV of smearing, relaxed from a conformer that the learned potential OrbMol chose. Our DFT code's cutoffs are the middle of a smooth edge, and its single points have its search for lower electronic states. The slab's runs have no spin.", "slab": "The slab was cut from the bulk crystal, with 4 atomic layers. The lowest 2 are held at the bulk's places. Its cell has 64 W, and one adsorbate on one side, which is 0.88 per nm².", "search": "The learned potential PET-MAD with D3 and another learned potential proposed poses from 240 starts and 48 further moves. DFT took a few steps in 9 trials, and went on to relax 4. The search was for the whole molecule, and didn't look for its reactions, whose products may lie much lower. Starts were put in contact, so a barrier may lie between the gas and a structure here.", "known_errors": "Against 16 measured energies of NH₃ and small organic molecules on Cu, Ag, Au and Pt, r²SCAN+rVV10 failed our check. It missed them by 0.22 eV on average (31% of their mean), always binding too strongly, and changes between like cases by 0.22 eV (42%). The other methods' errors in the energies were 11% in rev-vdW-DF2, 34% in vdW-DF2 and 55% in RPBE (4 cases). Against the RPA on its own structures, on Cu, Ru, Mo and TiN, r²SCAN+rVV10 bound molecules more strongly by 0.42 eV on average (44%, in 38 cases), and atoms and radicals by 0.45 eV (12%, in 17). rev-vdW-DF2 did so by 21% and 13%. In 70 random cases, two searches that were at least as thorough as this one differed by over 0.05 eV in five (by up to 1.2 eV, or about 50%), and in a sixth only one of them found a minimum with the molecule whole. So a lower structure is missed in a few per cent or more. In 25 cases, 1.3 to 2 times the area moved the energy by 0.02 eV on average (1%), and 0.19 at most. On ten metallic faces two more held layers moved CO's and O's energies by 0.06 eV on average (2%), and by 0.13 at most.", "adsorption_energy_eV": {"r²SCAN+rVV10": -1.6, "rev-vdW-DF2": -1.41, "vdW-DF2": -1.03, "r²SCAN+rVV10 in VASP": -1.61}, "agreement": "The 3 functionals agree on the sign. They span 0.57 eV, or 36% of r²SCAN+rVV10's value.", "log10_of_the_desorption_rate_per_s": {"about": "Only an estimate, which takes the binding energy for the barrier. Its prefactor of 1e16 per second is assumed, and could be off by two or three powers of ten. Each 0.1 eV of error in the energy is about another, and r²SCAN+rVV10 mostly binds too strongly, so the true rate is probably higher, and may lie outside the range. A reaction may come first.", "150 °C": {"r²SCAN+rVV10": -3, "range_over_the_functionals": [-3, 4]}, "300 °C": {"r²SCAN+rVV10": 2, "range_over_the_functionals": [2, 7]}}, "in_r²SCAN+rVV10": {"geometry": {"about": "A bond here is a distance within 0.4 Å of the sum of two covalent radii, or 0.3 Å with H.", "binding": "Its N is bonded to 1 W of the surface.", "bonds_to_the_surface": {"adsorbate N (which had bonds to 1 C and 2 H) to surface W": {"ang": [2.3], "bond_index_ICOBI": [0.38]}}, "height_of_its_lowest_N_over_the_outermost_W_ang": 2.43, "its_most_changed_bonds_free_and_adsorbed_ang": {"C–N": [[1.473, 1.506]], "C–H": [[1.09, 1.102], [1.09, 1.101], [1.093, 1.091], [1.091, 1.092]]}, "angles_free_and_adsorbed_deg": {"at its bonded N": [[106.1, 109.6, 109.6], [105.3, 107.3, 107.3]]}, "largest_move_in_the_slab_but_for_H_ang": {"W": 0.13}, "shortest_distance_to_its_periodic_images_ang": 7.24}, "parts_of_the_energy_eV": {"straining_the_slab": 0.13, "straining_the_adsorbate": 0.08, "joining_the_two_in_those_shapes": -1.81}, "rVV10's_term_within_the_whole_eV": -0.48, "bader_charges_e": {"net_on_the_adsorbate's_atoms": 0.03, "at_its_closest_bonds_before_and_after": {"adsorbate N (which had bonds to 1 C and 2 H)": [-1.03, -1.1], "surface W": [-0.06, 0.24]}}, "dipole_of_the_free_adsorbate_debye": 1.21, "work_function_clean_and_covered_eV": [4.99, 3.74], "d_band_centre_of_the_clean_site_from_the_fermi_level_eV": {"W": 0.0}, "structure": {"about": "In Å, from the slab's nearest atom, with z along the outward normal.", "cell_ang": [[10.951, 0.0, 0.0], [-3.65, 10.325, 0.0], [0.0, 0.0, 28.0]], "adsorbate": ["C 2.17 0.00 3.24", "C 0.76 -0.54 3.37", "C 0.73 -2.05 3.23", "C 0.16 -0.13 4.72", "N -0.11 0.08 2.30", "H 2.65 -0.37 2.32", "H 2.19 1.10 3.23", "H 2.79 -0.35 4.06", "H 1.27 -2.51 4.06", "H -0.29 -2.44 3.21", "H 1.25 -2.37 2.31", "H 0.16 0.96 4.83", "H 0.76 -0.54 5.54", "H -0.86 -0.49 4.82", "H -1.06 -0.24 2.46", "H -0.13 1.08 2.46"], "nearest_atoms_of_the_slab": ["W 0.00 0.00 0.00", "W 0.90 -2.59 -0.14", "W 2.74 0.01 -0.14", "W -2.76 -0.01 -0.15", "W -0.91 2.60 -0.15", "W 3.65 -2.58 -0.14", "W -1.85 -2.59 -0.14", "W 1.82 2.60 -0.15", "W 1.82 -5.16 -0.13", "W 5.47 0.01 -0.13"]}}, "as_the_other_functionals_relaxed_it": {"rev-vdW-DF2": {"lattice_longer_by_percent": 0.3, "bond_from_its_N_to_W_ang": 2.32}, "vdW-DF2": {"lattice_longer_by_percent": 2.7, "bond_from_its_N_to_W_ang": 2.44}}, "orbital_levels_from_the_vacuum_eV": {"about": "An empty level within 1.2 eV of the vacuum is left out.", "r²SCAN+rVV10": {"free_adsorbate": {"highest_filled": -5.71}}}, "runs_below": "They are those on the slab with its adsorbate, and any that ran out of memory. The references' had like inputs, and are left out with their warnings. The first steps were stopped after six on purpose, which our DFT code can call a failure.", "run_times": ["relaxations with a learned potential, and not DFT (80 atoms): 20 s on one shared H100.", "search for poses with the learned potential PET-MAD-S 1.6.0 and D3 (80 atoms): 661 s on 16 vCPUs (Intel Xeon).", "r²SCAN+rVV10 first steps from several poses in our DFT code, 3 runs (80 atoms): 391 to 1,924 s each on 8 vCPUs (AMD EPYC).", "r²SCAN+rVV10 relaxation in our DFT code, 4 runs (80 atoms): 785 to 2,747 s each on 8 vCPUs (AMD EPYC, Intel Xeon).", "run in our DFT code that needed more memory, 2 runs: 329 to 412 s each on 8 vCPUs (AMD EPYC).", "r²SCAN+rVV10 single point in our DFT code (80 atoms): 300 s on 16 vCPUs (AMD EPYC).", "r²SCAN+rVV10 single point in our DFT code (80 atoms): 380 s on 8 vCPUs (AMD EPYC).", "rev-vdW-DF2 relaxation in our DFT code (80 atoms): 381 s on 8 vCPUs (AMD EPYC).", "rev-vdW-DF2 single point in our DFT code (80 atoms): 102 s on 8 vCPUs (AMD EPYC).", "vdW-DF2 relaxation in our DFT code (80 atoms): 318 s on 8 vCPUs (AMD EPYC).", "vdW-DF2 single point in our DFT code (80 atoms): 88 s on 16 vCPUs (AMD EPYC)."]}